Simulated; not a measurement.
{"formula": "DyCo(CN)6·4H2O", "space_group": "Cmcm", "property": "infrared spectrum", "method": {"name": "r²SCAN+rVV10, from the harmonic vibrations at Γ and the Born charges, with the response to a field in r²SCAN", "program": "our DFT code", "known_error": "In our tests of r²SCAN on 200 measured infrared and Raman lines of 41 crystals, half of the frequencies were within 1.6% and nine in ten within 7%, soft ones worst, but no intensity was compared with a measurement; none of those tests used our PAW files with 4f in the core."}, "notes": ["By symmetry, the optical modes are 22Ag + 17B1g + 15B2g + 21B3g, seen in Raman spectra alone; 22B1u + 23B2u + 17B3u, seen in infrared spectra alone; and 16Au, seen in neither.", "Only a few kinds of bond are examined in naming a mode's motion, so it may also stretch others.", "The lines are at their harmonic, transverse frequencies. Stability away from Γ wasn't calculated. Intensities are areas, averaged over directions and for a mole of the formula as it's written. A relative one has the largest as 100, and is null where symmetry forbids the line. Brackets give the direction of the field that is absorbed. Only the main shares of the kinetic energy are given.", "Harmonic stretches of bonds to H lie several per cent above the real ones.", "The remaining notes are on the crystal's structure and ground state.", "Dy is calculated as trivalent, with its 4f electrons held in the core, so their moment and levels are left out. Its PAW file is pslibrary's, regenerated with an added f projector that was set by agreement with VASP.", "The gap in r²SCAN+rVV10 is usually too narrow, but the 4f levels that are left out, above all Pr's and Tb's, can really lie inside a wide gap, and make the real one narrower still.", "r²SCAN puts the magnetic metals Cr, Fe and Co too low in energy beside many of their compounds, so this crystal's energy above the hull may be too high."], "values": {"infrared_active_lines": 62, "strongest_line_cm-1": 3493, "its_intensity_km_per_mol": 3388, "total_intensity_km_per_mol": 13128, "highest_polar_longitudinal_frequency_cm-1": 3751, "lines": [{"frequency_cm-1": 48, "symmetry": "B1g", "relative_intensity": null, "raman_active": true, "kinetic_energy": "N 36%, O 32%, Dy 17%"}, {"frequency_cm-1": 52, "symmetry": "B2g", "relative_intensity": null, "raman_active": true, "kinetic_energy": "N 64%, C 25%", "motion": "shifts CN groups"}, {"frequency_cm-1": 54, "symmetry": "B1u (∥ c)", "relative_intensity": 0, "raman_active": false, "kinetic_energy": "N 38%, C 23%, O 18%", "motion": "shifts CN groups"}, {"frequency_cm-1": 72, "symmetry": "B2g", "relative_intensity": null, "raman_active": true, "kinetic_energy": "N 72%, C 25%", "motion": "shifts CN groups"}, {"frequency_cm-1": 74, "symmetry": "Ag", "relative_intensity": null, "raman_active": true, "kinetic_energy": "Dy 51%, O 31%"}, {"frequency_cm-1": 76, "symmetry": "Au", "relative_intensity": null, "raman_active": false, "kinetic_energy": "N 55%, C 25%, Co 18%", "motion": "shifts CN groups"}, {"frequency_cm-1": 81, "symmetry": "B3u (∥ a)", "relative_intensity": 0, "raman_active": false, "kinetic_energy": "O 52%, N 34%"}, {"frequency_cm-1": 87, "symmetry": "B3g", "relative_intensity": null, "raman_active": true, "kinetic_energy": "N 31%, Dy 29%, O 26%"}, {"frequency_cm-1": 95, "symmetry": "B1g", "relative_intensity": null, "raman_active": true, "kinetic_energy": "Dy 34%, N 30%, O 23%"}, {"frequency_cm-1": 104, "symmetry": "B2u (∥ b)", "relative_intensity": 0, "raman_active": false, "kinetic_energy": "O 45%, N 19%"}, {"frequency_cm-1": 113, "symmetry": "Au", "relative_intensity": null, "raman_active": false, "kinetic_energy": "N 62%, O 27%", "motion": "shifts CN groups"}, {"frequency_cm-1": 116, "symmetry": "Ag", "relative_intensity": null, "raman_active": true, "kinetic_energy": "O 54%, N 20%", "motion": "shifts H₂O groups"}, {"frequency_cm-1": 118, "symmetry": "B2g", "relative_intensity": null, "raman_active": true, "kinetic_energy": "O 69%, H 15%", "motion": "shifts H₂O groups"}, {"frequency_cm-1": 124, "symmetry": "Au", "relative_intensity": null, "raman_active": false, "kinetic_energy": "O 50%, N 26%", "motion": "shifts H₂O groups"}, {"frequency_cm-1": 126, "symmetry": "B1u (∥ c)", "relative_intensity": 0, "raman_active": false, "kinetic_energy": "O 61%", "motion": "shifts H₂O groups"}, {"frequency_cm-1": 129, "symmetry": "B1g", "relative_intensity": null, "raman_active": true, "kinetic_energy": "O 59%, N 24%", "motion": "shifts H₂O groups"}, {"frequency_cm-1": 129, "symmetry": "B3g", "relative_intensity": null, "raman_active": true, "kinetic_energy": "N 55%, C 18%, Dy 16%", "motion": "shifts CN groups"}, {"frequency_cm-1": 134, "symmetry": "B2u (∥ b)", "relative_intensity": 2, "raman_active": false, "kinetic_energy": "O 36%, Co 20%, C 18%"}, {"frequency_cm-1": 135, "symmetry": "B1g", "relative_intensity": null, "raman_active": true, "kinetic_energy": "O 61%, H 20%", "motion": "shifts H₂O groups"}, {"frequency_cm-1": 136, "symmetry": "B3u (∥ a)", "relative_intensity": 1, "raman_active": false, "kinetic_energy": "O 52%, Dy 26%", "motion": "shifts H₂O groups"}, {"frequency_cm-1": 140, "symmetry": "B3g", "relative_intensity": null, "raman_active": true, "kinetic_energy": "O 84%", "motion": "shifts H₂O groups"}, {"frequency_cm-1": 142, "symmetry": "Ag", "relative_intensity": null, "raman_active": true, "kinetic_energy": "O 85%", "motion": "shifts H₂O groups"}, {"frequency_cm-1": 142, "symmetry": "B2u (∥ b)", "relative_intensity": 0, "raman_active": false, "kinetic_energy": "O 65%, Dy 18%", "motion": "shifts H₂O groups"}, {"frequency_cm-1": 142, "symmetry": "B3u (∥ a)", "relative_intensity": 1, "raman_active": false, "kinetic_energy": "O 56%, N 22%", "motion": "shifts H₂O groups"}, {"frequency_cm-1": 150, "symmetry": "B3g", "relative_intensity": null, "raman_active": true, "kinetic_energy": "O 56%, Dy 27%", "motion": "shifts H₂O groups"}, {"frequency_cm-1": 153, "symmetry": "Au", "relative_intensity": null, "raman_active": false, "kinetic_energy": "N 64%, C 15%", "motion": "shifts CN groups"}, {"frequency_cm-1": 155, "symmetry": "B1u (∥ c)", "relative_intensity": 0, "raman_active": false, "kinetic_energy": "O 58%", "motion": "shifts H₂O groups"}, {"frequency_cm-1": 157, "symmetry": "B1g", "relative_intensity": null, "raman_active": true, "kinetic_energy": "N 39%, Dy 30%, C 26%", "motion": "shifts CN groups"}, {"frequency_cm-1": 165, "symmetry": "Ag", "relative_intensity": null, "raman_active": true, "kinetic_energy": "O 30%, Dy 30%, N 23%"}, {"frequency_cm-1": 166, "symmetry": "B2u (∥ b)", "relative_intensity": 0, "raman_active": false, "kinetic_energy": "Co 32%, O 25%, C 19%"}, {"frequency_cm-1": 169, "symmetry": "B1u (∥ c)", "relative_intensity": 2, "raman_active": false, "kinetic_energy": "Dy 40%, N 22%, Co 16%"}, {"frequency_cm-1": 172, "symmetry": "B3u (∥ a)", "relative_intensity": 1, "raman_active": false, "kinetic_energy": "N 34%, Dy 27%, C 17%"}, {"frequency_cm-1": 181, "symmetry": "B2g", "relative_intensity": null, "raman_active": true, "kinetic_energy": "N 57%, O 32%"}, {"frequency_cm-1": 189, "symmetry": "B2u (∥ b)", "relative_intensity": 3, "raman_active": false, "kinetic_energy": "O 62%", "motion": "shifts H₂O groups"}, {"frequency_cm-1": 193, "symmetry": "Au", "relative_intensity": null, "raman_active": false, "kinetic_energy": "N 39%, O 32%, Co 17%"}, {"frequency_cm-1": 202, "symmetry": "Ag", "relative_intensity": null, "raman_active": true, "kinetic_energy": "O 50%, N 29%", "motion": "shifts H₂O groups"}, {"frequency_cm-1": 204, "symmetry": "B1u (∥ c)", "relative_intensity": 0, "raman_active": false, "kinetic_energy": "N 66%", "motion": "shifts CN groups"}, {"frequency_cm-1": 211, "symmetry": "B3g", "relative_intensity": null, "raman_active": true, "kinetic_energy": "N 83%", "motion": "shifts CN groups"}, {"frequency_cm-1": 211, "symmetry": "B1u (∥ c)", "relative_intensity": 0, "raman_active": false, "kinetic_energy": "N 61%, Co 17%", "motion": "shifts CN groups"}, {"frequency_cm-1": 214, "symmetry": "B3u (∥ a)", "relative_intensity": 1, "raman_active": false, "kinetic_energy": "N 73%, Co 15%"}, {"frequency_cm-1": 218, "symmetry": "B3u (∥ a)", "relative_intensity": 0, "raman_active": false, "kinetic_energy": "N 78%, C 15%", "motion": "shifts CN groups"}, {"frequency_cm-1": 218, "symmetry": "B1g", "relative_intensity": null, "raman_active": true, "kinetic_energy": "N 82%, C 15%", "motion": "shifts CN groups"}, {"frequency_cm-1": 233, "symmetry": "B2u (∥ b)", "relative_intensity": 0, "raman_active": false, "kinetic_energy": "N 67%, O 17%", "motion": "shifts CN groups"}, {"frequency_cm-1": 234, "symmetry": "B3g", "relative_intensity": null, "raman_active": true, "kinetic_energy": "N 52%, Dy 24%"}, {"frequency_cm-1": 237, "symmetry": "Ag", "relative_intensity": null, "raman_active": true, "kinetic_energy": "N 72%", "motion": "shifts CN groups"}, {"frequency_cm-1": 238, "symmetry": "B2u (∥ b)", "relative_intensity": 1, "raman_active": false, "kinetic_energy": "N 71%", "motion": "shifts CN groups"}, {"frequency_cm-1": 249, "symmetry": "B1u (∥ c)", "relative_intensity": 2, "raman_active": false, "kinetic_energy": "N 68%", "motion": "shifts CN groups"}, {"frequency_cm-1": 256, "symmetry": "Ag", "relative_intensity": null, "raman_active": true, "kinetic_energy": "N 79%", "motion": "shifts CN groups"}, {"frequency_cm-1": 258, "symmetry": "B2u (∥ b)", "relative_intensity": 0, "raman_active": false, "kinetic_energy": "N 83%", "motion": "shifts CN groups"}, {"frequency_cm-1": 261, "symmetry": "B2g", "relative_intensity": null, "raman_active": true, "kinetic_energy": "O 59%, N 24%", "motion": "shifts H₂O groups"}, {"frequency_cm-1": 265, "symmetry": "Au", "relative_intensity": null, "raman_active": false, "kinetic_energy": "O 54%, N 30%", "motion": "shifts H₂O groups"}, {"frequency_cm-1": 297, "symmetry": "B1u (∥ c)", "relative_intensity": 0, "raman_active": false, "kinetic_energy": "O 76%", "motion": "shifts H₂O groups"}, {"frequency_cm-1": 308, "symmetry": "B3g", "relative_intensity": null, "raman_active": true, "kinetic_energy": "O 64%", "motion": "shifts H₂O groups"}, {"frequency_cm-1": 315, "symmetry": "B1g", "relative_intensity": null, "raman_active": true, "kinetic_energy": "H 67%, C 16%", "motion": "turns H₂O groups"}, {"frequency_cm-1": 318, "symmetry": "B2g", "relative_intensity": null, "raman_active": true, "kinetic_energy": "H 66%, C 23%", "motion": "turns H₂O groups"}, {"frequency_cm-1": 343, "symmetry": "B3u (∥ a)", "relative_intensity": 9, "raman_active": false, "kinetic_energy": "H 80%", "motion": "turns H₂O groups"}, {"frequency_cm-1": 348, "symmetry": "B2g", "relative_intensity": null, "raman_active": true, "kinetic_energy": "C 69%, N 30%", "motion": "turns CN groups"}, {"frequency_cm-1": 351, "symmetry": "Au", "relative_intensity": null, "raman_active": false, "kinetic_energy": "H 85%", "motion": "turns H₂O groups"}, {"frequency_cm-1": 355, "symmetry": "B1g", "relative_intensity": null, "raman_active": true, "kinetic_energy": "C 62%, N 33%", "motion": "turns CN groups"}, {"frequency_cm-1": 358, "symmetry": "B3g", "relative_intensity": null, "raman_active": true, "kinetic_energy": "C 60%, N 35%", "motion": "turns CN groups"}, {"frequency_cm-1": 361, "symmetry": "Ag", "relative_intensity": null, "raman_active": true, "kinetic_energy": "C 63%, N 37%", "motion": "turns CN groups"}, {"frequency_cm-1": 362, "symmetry": "B2g", "relative_intensity": null, "raman_active": true, "kinetic_energy": "C 52%, N 28%, H 18%", "motion": "turns CN groups"}, {"frequency_cm-1": 363, "symmetry": "B1g", "relative_intensity": null, "raman_active": true, "kinetic_energy": "C 56%, N 33%", "motion": "turns CN groups"}, {"frequency_cm-1": 391, "symmetry": "B3u (∥ a)", "relative_intensity": 0, "raman_active": false, "kinetic_energy": "O 81%", "motion": "shifts H₂O groups"}, {"frequency_cm-1": 391, "symmetry": "B1g", "relative_intensity": null, "raman_active": true, "kinetic_energy": "O 80%", "motion": "shifts H₂O groups"}, {"frequency_cm-1": 398, "symmetry": "Ag", "relative_intensity": null, "raman_active": true, "kinetic_energy": "O 82%", "motion": "shifts H₂O groups"}, {"frequency_cm-1": 399, "symmetry": "B2u (∥ b)", "relative_intensity": 1, "raman_active": false, "kinetic_energy": "O 76%, H 18%", "motion": "shifts H₂O groups"}, {"frequency_cm-1": 405, "symmetry": "B1u (∥ c)", "relative_intensity": 2, "raman_active": false, "kinetic_energy": "H 92%", "motion": "turns H₂O groups"}, {"frequency_cm-1": 416, "symmetry": "B3g", "relative_intensity": null, "raman_active": true, "kinetic_energy": "H 89%", "motion": "turns H₂O groups"}, {"frequency_cm-1": 419, "symmetry": "B2u (∥ b)", "relative_intensity": 0, "raman_active": false, "kinetic_energy": "H 85%", "motion": "turns H₂O groups"}, {"frequency_cm-1": 423, "symmetry": "Ag", "relative_intensity": null, "raman_active": true, "kinetic_energy": "H 83%", "motion": "turns H₂O groups"}, {"frequency_cm-1": 460, "symmetry": "B1u (∥ c)", "relative_intensity": 2, "raman_active": false, "kinetic_energy": "C 64%, N 32%", "motion": "shifts CN groups"}, {"frequency_cm-1": 461, "symmetry": "Au", "relative_intensity": null, "raman_active": false, "kinetic_energy": "C 81%, N 16%", "motion": "turns CN groups"}, {"frequency_cm-1": 463, "symmetry": "B2u (∥ b)", "relative_intensity": 3, "raman_active": false, "kinetic_energy": "C 61%, N 33%", "motion": "shifts CN groups"}, {"frequency_cm-1": 466, "symmetry": "B3u (∥ a)", "relative_intensity": 0, "raman_active": false, "kinetic_energy": "C 83%, N 17%", "motion": "turns CN groups"}, {"frequency_cm-1": 467, "symmetry": "Au", "relative_intensity": null, "raman_active": false, "kinetic_energy": "C 80%, N 17%", "motion": "turns CN groups"}, {"frequency_cm-1": 469, "symmetry": "B3u (∥ a)", "relative_intensity": 0, "raman_active": false, "kinetic_energy": "C 82%, N 16%", "motion": "turns CN groups"}, {"frequency_cm-1": 470, "symmetry": "Au", "relative_intensity": null, "raman_active": false, "kinetic_energy": "C 68%, N 29%"}, {"frequency_cm-1": 470, "symmetry": "B1u (∥ c)", "relative_intensity": 0, "raman_active": false, "kinetic_energy": "C 67%, N 30%", "motion": "turns CN groups"}, {"frequency_cm-1": 474, "symmetry": "B3u (∥ a)", "relative_intensity": 4, "raman_active": false, "kinetic_energy": "C 64%, N 33%"}, {"frequency_cm-1": 475, "symmetry": "B2u (∥ b)", "relative_intensity": 0, "raman_active": false, "kinetic_energy": "C 77%, N 22%", "motion": "turns CN groups"}, {"frequency_cm-1": 479, "symmetry": "B1u (∥ c)", "relative_intensity": 2, "raman_active": false, "kinetic_energy": "C 69%, N 26%", "motion": "turns CN groups"}, {"frequency_cm-1": 481, "symmetry": "B3g", "relative_intensity": null, "raman_active": true, "kinetic_energy": "N 53%, C 43%", "motion": "shifts CN groups"}, {"frequency_cm-1": 484, "symmetry": "Ag", "relative_intensity": null, "raman_active": true, "kinetic_energy": "N 52%, C 41%", "motion": "shifts CN groups"}, {"frequency_cm-1": 485, "symmetry": "B2g", "relative_intensity": null, "raman_active": true, "kinetic_energy": "C 48%, N 45%", "motion": "shifts CN groups"}, {"frequency_cm-1": 492, "symmetry": "B2u (∥ b)", "relative_intensity": 0, "raman_active": false, "kinetic_energy": "C 56%, N 39%", "motion": "shifts CN groups"}, {"frequency_cm-1": 493, "symmetry": "B1g", "relative_intensity": null, "raman_active": true, "kinetic_energy": "C 49%, N 47%", "motion": "shifts CN groups"}, {"frequency_cm-1": 498, "symmetry": "B3g", "relative_intensity": null, "raman_active": true, "kinetic_energy": "N 53%, C 44%", "motion": "shifts CN groups"}, {"frequency_cm-1": 506, "symmetry": "B1g", "relative_intensity": null, "raman_active": true, "kinetic_energy": "C 71%, N 16%", "motion": "turns CN groups"}, {"frequency_cm-1": 507, "symmetry": "B2g", "relative_intensity": null, "raman_active": true, "kinetic_energy": "C 66%, N 18%, H 15%", "motion": "turns CN groups"}, {"frequency_cm-1": 508, "symmetry": "Ag", "relative_intensity": null, "raman_active": true, "kinetic_energy": "N 53%, C 45%", "motion": "shifts CN groups"}, {"frequency_cm-1": 508, "symmetry": "Au", "relative_intensity": null, "raman_active": false, "kinetic_energy": "H 89%", "motion": "turns H₂O groups"}, {"frequency_cm-1": 513, "symmetry": "B3g", "relative_intensity": null, "raman_active": true, "kinetic_energy": "C 86%", "motion": "turns CN groups"}, {"frequency_cm-1": 516, "symmetry": "Ag", "relative_intensity": null, "raman_active": true, "kinetic_energy": "C 84%, N 16%", "motion": "turns CN groups"}, {"frequency_cm-1": 519, "symmetry": "B3g", "relative_intensity": null, "raman_active": true, "kinetic_energy": "C 86%", "motion": "turns CN groups"}, {"frequency_cm-1": 519, "symmetry": "Ag", "relative_intensity": null, "raman_active": true, "kinetic_energy": "C 85%", "motion": "turns CN groups"}, {"frequency_cm-1": 530, "symmetry": "B3u (∥ a)", "relative_intensity": 17, "raman_active": false, "kinetic_energy": "H 88%", "motion": "turns H₂O groups"}, {"frequency_cm-1": 532, "symmetry": "B2g", "relative_intensity": null, "raman_active": true, "kinetic_energy": "H 75%, C 17%", "motion": "turns H₂O groups"}, {"frequency_cm-1": 559, "symmetry": "B1g", "relative_intensity": null, "raman_active": true, "kinetic_energy": "H 77%", "motion": "turns H₂O groups"}, {"frequency_cm-1": 597, "symmetry": "B1u (∥ c)", "relative_intensity": 0, "raman_active": false, "kinetic_energy": "C 44%, Co 43%"}, {"frequency_cm-1": 598, "symmetry": "Au", "relative_intensity": null, "raman_active": false, "kinetic_energy": "Co 41%, C 41%"}, {"frequency_cm-1": 599, "symmetry": "B2u (∥ b)", "relative_intensity": 1, "raman_active": false, "kinetic_energy": "C 44%, Co 43%"}, {"frequency_cm-1": 601, "symmetry": "B3u (∥ a)", "relative_intensity": 0, "raman_active": false, "kinetic_energy": "C 42%, Co 41%"}, {"frequency_cm-1": 606, "symmetry": "B1u (∥ c)", "relative_intensity": 0, "raman_active": false, "kinetic_energy": "C 46%, Co 42%"}, {"frequency_cm-1": 609, "symmetry": "B2u (∥ b)", "relative_intensity": 0, "raman_active": false, "kinetic_energy": "C 46%, Co 41%"}, {"frequency_cm-1": 647, "symmetry": "B2g", "relative_intensity": null, "raman_active": true, "kinetic_energy": "H 94%", "motion": "turns H₂O groups"}, {"frequency_cm-1": 652, "symmetry": "Au", "relative_intensity": null, "raman_active": false, "kinetic_energy": "H 90%", "motion": "turns H₂O groups"}, {"frequency_cm-1": 691, "symmetry": "B3g", "relative_intensity": null, "raman_active": true, "kinetic_energy": "H 96%", "motion": "turns H₂O groups"}, {"frequency_cm-1": 692, "symmetry": "B1u (∥ c)", "relative_intensity": 2, "raman_active": false, "kinetic_energy": "H 95%", "motion": "turns H₂O groups"}, {"frequency_cm-1": 701, "symmetry": "B3u (∥ a)", "relative_intensity": 11, "raman_active": false, "kinetic_energy": "H 94%", "motion": "turns H₂O groups"}, {"frequency_cm-1": 702, "symmetry": "B1g", "relative_intensity": null, "raman_active": true, "kinetic_energy": "H 96%", "motion": "turns H₂O groups"}, {"frequency_cm-1": 750, "symmetry": "Ag", "relative_intensity": null, "raman_active": true, "kinetic_energy": "H 92%", "motion": "turns H₂O groups"}, {"frequency_cm-1": 750, "symmetry": "B2u (∥ b)", "relative_intensity": 19, "raman_active": false, "kinetic_energy": "H 92%", "motion": "turns H₂O groups"}, {"frequency_cm-1": 785, "symmetry": "Au", "relative_intensity": null, "raman_active": false, "kinetic_energy": "H 99%", "motion": "turns H₂O groups"}, {"frequency_cm-1": 792, "symmetry": "B1u (∥ c)", "relative_intensity": 4, "raman_active": false, "kinetic_energy": "H 95%", "motion": "turns H₂O groups"}, {"frequency_cm-1": 794, "symmetry": "B2g", "relative_intensity": null, "raman_active": true, "kinetic_energy": "H 98%", "motion": "turns H₂O groups"}, {"frequency_cm-1": 798, "symmetry": "B3g", "relative_intensity": null, "raman_active": true, "kinetic_energy": "H 95%", "motion": "turns H₂O groups"}, {"frequency_cm-1": 1614, "symmetry": "B1u (∥ c)", "relative_intensity": 1, "raman_active": false, "kinetic_energy": "H 93%", "motion": "bends H₂O groups"}, {"frequency_cm-1": 1614, "symmetry": "B2u (∥ b)", "relative_intensity": 3, "raman_active": false, "kinetic_energy": "H 93%", "motion": "bends H₂O groups"}, {"frequency_cm-1": 1618, "symmetry": "Ag", "relative_intensity": null, "raman_active": true, "kinetic_energy": "H 93%", "motion": "bends H₂O groups"}, {"frequency_cm-1": 1621, "symmetry": "B3g", "relative_intensity": null, "raman_active": true, "kinetic_energy": "H 93%", "motion": "bends H₂O groups"}, {"frequency_cm-1": 1651, "symmetry": "B3u (∥ a)", "relative_intensity": 9, "raman_active": false, "kinetic_energy": "H 93%", "motion": "bends H₂O groups"}, {"frequency_cm-1": 1651, "symmetry": "B1g", "relative_intensity": null, "raman_active": true, "kinetic_energy": "H 93%", "motion": "bends H₂O groups"}, {"frequency_cm-1": 1709, "symmetry": "B2u (∥ b)", "relative_intensity": 0, "raman_active": false, "kinetic_energy": "H 93%", "motion": "bends H₂O groups"}, {"frequency_cm-1": 1710, "symmetry": "Ag", "relative_intensity": null, "raman_active": true, "kinetic_energy": "H 93%", "motion": "bends H₂O groups"}, {"frequency_cm-1": 2189, "symmetry": "B1u (∥ c)", "relative_intensity": 3, "raman_active": false, "kinetic_energy": "C 56%, N 44%", "motion": "stretches C–N"}, {"frequency_cm-1": 2190, "symmetry": "B2u (∥ b)", "relative_intensity": 22, "raman_active": false, "kinetic_energy": "C 56%, N 44%", "motion": "stretches C–N"}, {"frequency_cm-1": 2204, "symmetry": "B3g", "relative_intensity": null, "raman_active": true, "kinetic_energy": "C 57%, N 43%", "motion": "stretches C–N"}, {"frequency_cm-1": 2205, "symmetry": "Ag", "relative_intensity": null, "raman_active": true, "kinetic_energy": "C 57%, N 43%", "motion": "stretches C–N"}, {"frequency_cm-1": 2211, "symmetry": "Au", "relative_intensity": null, "raman_active": false, "kinetic_energy": "C 55%, N 45%", "motion": "stretches C–N"}, {"frequency_cm-1": 2213, "symmetry": "B3u (∥ a)", "relative_intensity": 25, "raman_active": false, "kinetic_energy": "C 55%, N 45%", "motion": "stretches C–N"}, {"frequency_cm-1": 2214, "symmetry": "B1u (∥ c)", "relative_intensity": 17, "raman_active": false, "kinetic_energy": "C 55%, N 45%", "motion": "stretches C–N"}, {"frequency_cm-1": 2220, "symmetry": "B2g", "relative_intensity": null, "raman_active": true, "kinetic_energy": "C 56%, N 44%", "motion": "stretches C–N"}, {"frequency_cm-1": 2222, "symmetry": "B1g", "relative_intensity": null, "raman_active": true, "kinetic_energy": "C 56%, N 44%", "motion": "stretches C–N"}, {"frequency_cm-1": 2223, "symmetry": "B2u (∥ b)", "relative_intensity": 2, "raman_active": false, "kinetic_energy": "C 55%, N 45%", "motion": "stretches C–N"}, {"frequency_cm-1": 2253, "symmetry": "B3g", "relative_intensity": null, "raman_active": true, "kinetic_energy": "C 56%, N 44%", "motion": "stretches C–N"}, {"frequency_cm-1": 2253, "symmetry": "Ag", "relative_intensity": null, "raman_active": true, "kinetic_energy": "C 56%, N 44%", "motion": "stretches C–N"}, {"frequency_cm-1": 3423, "symmetry": "B3u (∥ a)", "relative_intensity": 53, "raman_active": false, "kinetic_energy": "H 96%", "motion": "stretches O–H symmetrically"}, {"frequency_cm-1": 3423, "symmetry": "B1g", "relative_intensity": null, "raman_active": true, "kinetic_energy": "H 96%", "motion": "stretches O–H symmetrically"}, {"frequency_cm-1": 3447, "symmetry": "Au", "relative_intensity": null, "raman_active": false, "kinetic_energy": "H 92%", "motion": "stretches O–H antisymmetrically"}, {"frequency_cm-1": 3447, "symmetry": "B2g", "relative_intensity": null, "raman_active": true, "kinetic_energy": "H 92%", "motion": "stretches O–H antisymmetrically"}, {"frequency_cm-1": 3458, "symmetry": "Ag", "relative_intensity": null, "raman_active": true, "kinetic_energy": "H 96%", "motion": "stretches O–H symmetrically"}, {"frequency_cm-1": 3464, "symmetry": "B2u (∥ b)", "relative_intensity": 6, "raman_active": false, "kinetic_energy": "H 96%", "motion": "stretches O–H symmetrically"}, {"frequency_cm-1": 3493, "symmetry": "B1u (∥ c)", "relative_intensity": 100, "raman_active": false, "kinetic_energy": "H 93%", "motion": "stretches O–H antisymmetrically"}, {"frequency_cm-1": 3515, "symmetry": "B3g", "relative_intensity": null, "raman_active": true, "kinetic_energy": "H 93%", "motion": "stretches O–H antisymmetrically"}, {"frequency_cm-1": 3603, "symmetry": "Ag", "relative_intensity": null, "raman_active": true, "kinetic_energy": "H 95%", "motion": "stretches O–H"}, {"frequency_cm-1": 3608, "symmetry": "B2u (∥ b)", "relative_intensity": 18, "raman_active": false, "kinetic_energy": "H 95%", "motion": "stretches O–H"}, {"frequency_cm-1": 3613, "symmetry": "B3g", "relative_intensity": null, "raman_active": true, "kinetic_energy": "H 95%", "motion": "stretches O–H"}, {"frequency_cm-1": 3615, "symmetry": "B1u (∥ c)", "relative_intensity": 0, "raman_active": false, "kinetic_energy": "H 95%", "motion": "stretches O–H"}, {"frequency_cm-1": 3744, "symmetry": "B1u (∥ c)", "relative_intensity": 2, "raman_active": false, "kinetic_energy": "H 94%", "motion": "stretches O–H"}, {"frequency_cm-1": 3744, "symmetry": "Ag", "relative_intensity": null, "raman_active": true, "kinetic_energy": "H 93%", "motion": "stretches O–H"}, {"frequency_cm-1": 3745, "symmetry": "B3g", "relative_intensity": null, "raman_active": true, "kinetic_energy": "H 93%", "motion": "stretches O–H"}, {"frequency_cm-1": 3745, "symmetry": "B2u (∥ b)", "relative_intensity": 23, "raman_active": false, "kinetic_energy": "H 93%", "motion": "stretches O–H"}]}, "structure": {"cell": {"a": 7.26, "b": 12.423, "c": 13.37}, "sites": [["Dy", "4c", 0, 0.3237, 0.25], ["Co", "4a", 0, 0, 0], ["C", "8f", 0, 0.1366, 0.0564], ["C", "16h", 0.1827, 0.0443, 0.5887], ["O", "8f", 0, 0.345, 0.6014], ["O", "8g", 0.2456, 0.7114, 0.25], ["N", "8f", 0, 0.222, 0.0917], ["N", "16h", 0.2009, 0.4263, 0.1414], ["H", "8f", 0, 0.3143, 0.5344], ["H", "8f", 0, 0.4224, 0.5934], ["H", "16h", 0.1716, 0.306, 0.691]], "relaxed_in": "r²SCAN+rVV10", "starting_structure": "a measured one from the Crystallography Open Database"}, "ground_state": {"method": "r²SCAN+rVV10", "program": "our DFT code", "energy_above_hull_meV_per_atom": 204, "magnetic_order_without_4f_moments": "none"}, "notes_on_the_results": {"notes": ["The Born charges, as means over directions and each element's atoms, are 4.36 for Dy, −1.13 for Co, 0.60 for C, −1.07 for O, −1.14 for N and 0.53 for H. A line's dipole needn't follow from the mean Born charges, since their principal values run from 0.29 to 1.27 for C, from −1.43 to −0.82 for O, from −2.20 to −0.54 for N and from 0.22 to 1.07 for H."]}, "run_times": {"this_property": ["Our DFT code, r²SCAN+rVV10 finite-difference Γ-point phonons with their ground state (52 atoms, 16 k-points): 3.2 h on 16 vCPUs (Intel Xeon).", "Our DFT code, r²SCAN DFPT permittivity and Born charges with their ground state (52 atoms, 16 k-points): 2.3 min on 16 vCPUs (AMD EPYC).", "Together these used 52 vCPU-hours."]}}